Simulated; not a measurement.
{"formula": "Ga4SbAs3", "space_group": "P-43m", "property": "point defect", "of": {"defect": "As on Ga's site"}, "method": {"name": "HSE06 supercell at one k-point, with the atoms relaxed from where r²SCAN+rVV10 left them after a search in PBEsol, and corrected for its size, with r²SCAN+rVV10's changes of energy in a larger supercell of 96 atoms", "program": "VASP 6.6.1, with our DFT code for the band gap and the permittivities, our DFT code for the step to the valence-band top and the gap's change on relaxing, and pydefect 0.10.1 for the correction", "known_error": "This sort of defect wasn't checked systematically, but donors' levels deeper than 0.1 eV were 0.3 eV from measured ones on average, and anion vacancies' 0.5 eV; those tests had no larger supercell and no relaxation in the hybrid. Any check of this hybrid's levels against measurement, here or in the notes, used r²SCAN's step from the supercell's highest filled level to the valence-band top. None was repeated with the hybrid's own step, which is used here. That step is calculated in our DFT code, and is taken to be the same in VASP."}, "notes": ["Charges from +2 to 0 were calculated, in a supercell of 48 atoms whose images lie 10.0 Å apart. There, at one mean-value k-point, away from Γ, VASP relaxed nine defect structures with PBEsol, and then, with r²SCAN+rVV10, the best at each charge that the defect held. A relaxation stops, often at its first step in the second functional, once it is predicted to gain under 4 meV more in the first or 8 meV in the second, and that gain is counted. One that runs out of steps may have up to 50 meV left. The size correction (after Kumagai and Oba) uses a static permittivity of 13.4, from our DFT code's perturbation theory with r²SCAN. That functional gives this crystal a direct gap of only 0.49 eV, so the permittivity is a rough one, from a coarse k-mesh that avoids the points of high symmetry.", "Only the nearest neighbours are listed, so longer bonds may be left out.", "The remaining notes are on the crystal's structure and ground state.", "With spin–orbit coupling a gap in r²SCAN+rVV10 is usually too narrow, so it needn't be nearer the real one than the gap without."], "caution": "Some of these results are doubtful; see the notes after them.", "values": {"host_band_gap_eV": 0.86, "stable_charges": [2, 1, 0], "further_charges_may_be_stable": true, "transition_levels": [{"charges": "+2/+1", "above_valence_band_eV": 0.26, "below_conduction_band_eV": 0.6}, {"charges": "+1/0", "above_valence_band_eV": 0.57, "below_conduction_band_eV": 0.29}], "capture_of_a_carrier": {"charge_before": 0, "captures": "hole", "zero_phonon_line_eV": 0.57, "relaxation_energy_eV": 0.15, "mean_phonon_energy_meV": 22, "huang_rhys_factor": null, "classical_barrier_to_nonradiative_capture_eV": null, "emission_peak_if_radiative_eV": 0.42, "emission_width_at_300_K_eV": 0.21}}, "structure": {"cell": {"a": 5.764}, "sites": [["Ga", "4e", 0.2584, 0.2584, 0.2584], ["Sb", "1a", 0, 0, 0], ["As", "3c", 0, 0.5, 0.5]], "relaxed_in": "r²SCAN+rVV10", "starting_structure": "an ordered model of a disordered alloy, made by putting other elements into a structure from the Materials Project or the Crystallography Open Database and relaxing it with the learned potential PET-OMat"}, "ground_state": {"method": "r²SCAN+rVV10", "program": "our DFT code", "energy_above_hull_meV_per_atom": 29, "magnetic_order": "none"}, "notes_on_the_results": {"notes": ["VASP then relaxed the perfect cell and three of the defect's structures in HSE06, on the same lattice but without dispersion forces. The perfect cell's atoms moved by up to 0.01 Å, which gained 0.00 eV, and the defect's structures were given the same moves beforehand. The valence-band top is the perfect cell's highest level, moved by HSE06's own step from its k-point to the true top. The gap of 0.86 eV is HSE06's by our DFT code on r²SCAN's structure, plus the 0.03 eV by which relaxing widened it in the crystal's own cell. These values leave out spin–orbit coupling, which narrows the ground state's gap by 0.14 eV. The step from the perfect cell's highest filled level to the valence-band top is 0.74 eV, by two HSE06 runs in our DFT code: the relaxed perfect supercell at its one k-point, and the crystal's own cell on a k-mesh, with its atoms given that part of the supercell's moves which keeps the crystal's symmetry. Having only one k-point shifts that level, usually downwards through the exact exchange, and counting the step from it cancels that error.", "With r²SCAN+rVV10, VASP also relaxed the states that are stable or nearly so in a larger supercell, of 96 atoms whose images lie 14.1 Å apart, and corrected them likewise. That changed their energies by −0.02 eV at +2, −0.05 eV at +1 and −0.10 eV at 0. HSE06 wasn't run in that cell, and its energies at those charges are given the same changes.", "As the Fermi level rises through the gap, the defect's charge goes from +2 to +1, then 0. (+2/+1) lies 0.26 eV above the valence-band top and 0.60 eV below the conduction-band bottom. (+1/0) lies 0.57 eV above the valence-band top and 0.29 eV below the conduction-band bottom. No negative state was found to be stable in the gap.", "Counting from the valence-band top, the study from r²SCAN+rVV10's energies, in HSE06's gap of 0.83 eV on r²SCAN's structure, has (+2/+1) at 0.10 eV; (+1/0) at 0.44 eV.", "At a charge of +2, it has 3 As at 2.49 Å and 1 Sb at 2.61 Å, where Ga had 3 As at 2.47 Å and 1 Sb at 2.58 Å. At a charge of +1, with one unpaired electron and 69% of the atoms' spin on four As, it has 3 As at 2.55 to 2.58 Å and 1 Sb at 2.63 Å, where Ga had 3 As at 2.47 Å and 1 Sb at 2.58 Å. At a charge of 0, it has 3 As at 2.59 to 2.66 Å and 1 Sb at 2.64 Å, where Ga had 3 As at 2.47 Å and 1 Sb at 2.58 Å.", "The defect's own relaxation in HSE06 gained 0.01 eV at +2, 0.00 eV at +1 and 0.01 eV at 0.", "At a charge of 0 the defect can capture a hole from the valence-band top, which frees 0.57 eV. The atoms then move, and give 0.15 eV to phonons, so the emission peaks at 0.42 eV. Of that relaxation, 0.02 eV is the correction for the cell's size, mostly for the ions' polarisation beyond it. The motion and its forces are only those within the cell. By the forces that set off that motion, the phonons' mean energy is 22 meV. That makes the band 0.13 eV wide at half its height in the cold, and 0.21 eV at 300 K. The classical barrier to capture and the Huang–Rhys factor are too sensitive to the small forces that were left on the initial structure to be given. Any error in HSE06's gap passes into these energies. Stiff modes rule the phonons' mean energy, so a Huang–Rhys factor made from it would be a lower bound. In our one test, HSE06 put the emission of C in GaN 0.6 eV too low.", "No run was made at a negative charge, since the search stops where PBEsol shows no level of the defect's own for more electrons, so such a state isn't ruled out. That near the valence-band top, and at so high a charge, (+2/+1) may not lie in the gap at all, given the error of the correction for the cell's size.", "The remaining notes are on the crystal's structure and ground state.", "In r²SCAN+rVV10, a gap as narrow as this crystal's is often half the real one, or less."]}, "run_times": {"this_property": ["Our DFT code, r²SCAN single point, 2 runs (8 atoms): 6 s (54 k-points) and 8 s (256 k-points) on 4 vCPUs (AMD EPYC).", "Our DFT code, r²SCAN single point with band energies, 3 runs (8 atoms): from 4 s (5×5×5 k-mesh, bands at 4 k-points) to 14 s (128 k-points, bands at 48 k-points) on 4 vCPUs (AMD EPYC), summing to 25 s.", "Our DFT code, HSE06 single point with band energies (8 atoms, 5×5×5 k-mesh, bands at 1 k-point): 26 s on 16 vCPUs (AMD EPYC).", "Our DFT code, r²SCAN DFPT permittivity and Born charges with their ground state (8 atoms, 54 k-points): 3.7 min on 4 vCPUs (Intel Xeon Platinum 8259CL).", "Our DFT code, r²SCAN DFPT Γ-point phonons with their ground state (8 atoms, 54 k-points): 6.3 min on 4 vCPUs (AMD EPYC 9R45).", "pydefect, finite-size charge corrections, 12 runs: 2 to 4 s each on 4 vCPUs (AMD EPYC), summing to 29 s.", "Our DFT code, HSE06 single point of the perfect supercell for the step to the valence-band top (48 atoms, 1 k-point): 29 s on 16 vCPUs (Intel Xeon).", "Our DFT code, HSE06 single point with band edges, on the relaxed atoms, for the step to the valence-band top (8 atoms, 125 k-points): 22 s on 16 vCPUs (Intel Xeon).", "Our DFT code, HSE06 single point with band edges for the step to the valence-band top (8 atoms, 125 k-points): 10 s on 16 vCPUs (Intel Xeon).", "Its runs, timed or not, include those on the perfect crystal, and the semilocal search for the defect's structures."]}}